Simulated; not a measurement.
{"formula": "C12H15NO4", "space_group": "P-1", "property": "band gap under pressure", "method": {"name": "r²SCAN+rVV10, from cells of slightly less and more volume with the shape and atoms relaxed, at 0 K", "program": "dft", "known_error": "In our tests of r²SCAN on nine mostly stiff crystals without moments, the gap's dE/d ln V was on average 1.0 eV from the measured one and its dE/dP 7 meV per GPa, though a soft crystal's error per GPa can be many times that."}, "notes": ["Its molecules, chains or layers are only weakly bound to one another, so the modulus, and any slope per GPa, is rough."], "caution": "The crystal's structure or ground state is in some doubt; see the notes after the results.", "structure": {"cell": {"a": 6.493, "b": 9.259, "c": 9.523, "alpha": 107.45, "beta": 91.68, "gamma": 96.9}, "sites": [["C", "2i", 0.0162, 0.0238, 0.2883], ["C", "2i", 0.2197, 0.0094, 0.7167], ["C", "2i", 0.2468, 0.451, 0.0343], ["C", "2i", 0.2538, 0.3012, 0.9366], ["C", "2i", 0.2572, 0.5795, 0.9816], ["C", "2i", 0.2567, 0.1619, 0.9865], ["C", "2i", 0.2635, 0.2858, 0.7873], ["C", "2i", 0.2668, 0.5563, 0.8308], ["C", "2i", 0.2675, 0.4126, 0.7328], ["C", "2i", 0.269, 0.389, 0.5713], ["C", "2i", 0.3083, 0.8893, 0.5971], ["C", "2i", 0.3228, 0.0283, 0.8675], ["H", "2i", 0.0613, 0.13, 0.2629], ["H", "2i", 0.081, 0.9324, 0.2084], ["H", "2i", 0.0835, 0.037, 0.3985], ["H", "2i", 0.1025, 0.1307, 0.0206], ["H", "2i", 0.1257, 0.3185, 0.5151], ["H", "2i", 0.2538, 0.7139, 0.1704], ["H", "2i", 0.2433, 0.8822, 0.4879], ["H", "2i", 0.2692, 0.6547, 0.7915], ["H", "2i", 0.2692, 0.7771, 0.6122], ["H", "2i", 0.2809, 0.4968, 0.5463], ["H", "2i", 0.2839, 0.9233, 0.897], ["H", "2i", 0.3608, 0.1889, 0.0857], ["H", "2i", 0.3967, 0.3275, 0.5246], ["H", "2i", 0.4772, 0.9153, 0.6001], ["H", "2i", 0.4912, 0.0457, 0.8606], ["O", "2i", 0.1822, 0.3678, 0.2357], ["O", "2i", 0.243, 0.6109, 0.2734], ["O", "2i", 0.2529, 0.7221, 0.068], ["O", "2i", 0.2741, 0.1512, 0.6811], ["N", "2i", 0.2236, 0.4757, 0.1872]], "relaxed_in": "r²SCAN+rVV10", "starting_structure": "a measured one from the Crystallography Open Database"}, "values": {"gap_slope_with_pressure_meV_per_GPa": -114, "gap_slope_with_log_volume_eV": 1.22, "least_direct_gap_slope_with_log_volume_eV": 1.18, "hydrostatic_bulk_modulus_GPa": 10.7}, "ground_state": {"method": "r²SCAN+rVV10", "program": "dft", "energy_above_hull_meV_per_atom": 257, "band_gap_eV": 1.6, "magnetic_order": "none"}, "notes_on_the_results": {"notes": ["With 2% less and more volume (steps of 0.02 in ln V), and the shape and atoms relaxed, the pressure changes by +0.23 and −0.19 GPa, which is a bulk modulus of 10.7 GPa. Each 1% of volume changes a by 0.49%, b by 0.30% and c by 0.26%, and the angles too.", "The r²SCAN+rVV10 gap changes by −24 meV when squeezed and by +24 meV when stretched, so dE/d ln V is 1.22 eV and dE/dP is −114.3 meV per GPa.", "The least direct gap changes by −24 meV when squeezed and by +24 meV when stretched, so its dE/d ln V is 1.18 eV and its dE/dP is −110.6 meV per GPa.", "The remaining notes are on the crystal's structure and ground state.", "Its volume ends 6% smaller than in the measured structure from which it began. The calculation leaves out thermal and zero-point expansion.", "In our tests on crystals of molecules, so narrow a gap in r²SCAN+rVV10 was typically 25 to 40% narrower than HSE06's, which may itself be too narrow."]}, "run_times": {"this_property": ["r²SCAN+rVV10 relaxation in a fixed cell, 11 runs (64 atoms, 72 k-points): from 37 s (2 steps) to 2.1 min (10 steps) on 16 vCPUs (Intel Xeon), summing to 14 min.", "r²SCAN+rVV10 single point with band energies, 3 runs (64 atoms, 24 k-points, bands at 79 k-points): 23 to 28 s each on 16 vCPUs (Intel Xeon), summing to 77 s.", "Together these used 4.2 vCPU-hours."]}}